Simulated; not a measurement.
{"film": "amorphous In–Ga–Zn oxide (In:Ga:Zn = 3:1:1)", "defect": "one added H", "method": "Plane-wave PAW DFT in VASP 6.6.1, with the potentials In_d, Ga_d_GW, Zn, O and H, at 450 eV, in a periodic amorphous cell of about 72 metal atoms, made self-consistent at the one k-point (¼, ¼, ¼). Each run begins with a rough one in PBEsol, which in a charged cell gives a BRMIX warning, as it starts from neutral atoms. Every run is a single point at a structure that r²SCAN relaxed in our DFT code, in a cell that a learned potential had quenched. A defect's structure is a minimum from a search about one site. It needn't be the lowest there, nor its charge the stable one. The cell has one defect for about 100 O, and a uniform background cancels any charge. Its O are matched to the perfect film's by the least movement, which also names any vacant site, and a distance from the defect is from the nearest of that site and its H. r²SCAN and LAK are meta-GGAs, and HSE06 is a screened hybrid. A shift is a core electron's binding energy, as XPS sees it, less its element's mean in the perfect cell. An initial-state shift has no hole, and is that of the depth of r²SCAN's 1s level, for the metals too. A shift with the hole comes from the cost in total energy of taking an electron from one atom's O 1s, In 3d, Ga 2p or Zn 2p shell and out of the cell, while the valence electrons relax, without spin, and the atoms and the other core electrons are held. That cost less the 1s level's depth is set against its mean over eight O, or two atoms of that metal, drawn at random from the perfect cell, and the difference is added to the initial-state shift. A defect's cell is aligned with the perfect one on the levels of the half of the atoms that lie furthest from the defect. The atoms described are any hydroxyl's O, the nearest metal to any H on metal and, where electrons are trapped, the nearby metal or pair of metals whose spheres gain most s electrons in r²SCAN. Beside an H, those must also match the metals that hold the electrons in our DFT code. If that leaves no O or no metal, the most changed one is added, which is that within 4 Å whose 1s level the defect moves most, up or down. In, Ga and Zn count as bonded to O within 2.65, 2.35 and 2.5 Å, and to H within 2.45, 2.2 and 2.25, and H to O within 1.3.", "film's_making": "The film is modelled by 8 cubic, periodic and stoichiometric cells of 168 atoms, with no surface and no hydrogen of their own. A learned potential cooled each from a melt, at 10 K/ps from 1,900 to 700 K, at no pressure. r²SCAN relaxed the cells to zero pressure, though a cube keeps a shear stress of about 1 GPa, and aged them: it put a vacancy (neutral, and +2) or a proton at each O, or a hydride beside each metal atom, relaxed, undid that and relaxed again, and kept any form that was over 0.04 eV lower with no O–O or metal–metal bond. A wider search can still find lower ones. A sputtered or ALD film isn't made so, and its structure may differ.", "known_errors": "An initial-state shift can have the wrong sign beside a defect: in our first 450 or so defects, r²SCAN's hole added 0.4 to 1.0 eV at a hydroxyl, and took 0.3 to 1.0 eV from a metal with trapped electrons, 0.2 ± 0.1 from a hydride's metal and 0.1 ± 0.2 from an O beside a vacancy. Beside a charged defect that was alone, with no free carriers, the shifts would be roughly 0.2 eV higher for each positive charge and lower for each negative one, which can be 100% of them, and that isn't added. The few drawn atoms leave the zero of the shifts with a hole unsure by about 0.04 eV, or 8% of a shift of 0.5 eV. In five defects' cells, a cutoff of 600 eV or four k-points moved r²SCAN's shifts by at most 0.01 eV, or 2% of their mean size. Between gases, such shifts were within about 5% of those of PySCF with all electrons, though each metal had only two or three gases. No larger cell was tried, and no second code has repeated a film.", "lab_check": "Against hydroxyls' measured O 1s shifts in eight crystalline hydroxides and oxyhydroxides, r²SCAN's were 14% (0.16 eV) off on average, mostly too small, which passes our bar of 25%. LAK's and HSE06's were 12% off. In amorphous InGaZnO₄, ZnGa₂O₄ and ZnAl₂O₄, seven separations of O 1s from a metal's line, less the same in that metal's own oxide, were 92% (0.23 eV) off in r²SCAN, which misses that bar, though the sources themselves scatter by 0.1 to 0.3 eV. The shifts of metal–metal bonds in GaSe and InSe had the right sign and were 33% too small, but are too few for a test. No shift at a vacancy or a hydride was checked.", "series": "XPS shifts: added H atoms in amorphous In–Ga–Zn oxide (In:Ga:Zn = 3:1:1)", "cell": {"name": "cell 6, site 84", "atoms_with_no_defect": "In42 Ga14 Zn14 O98", "side_Å": 13.04, "film's_density_g/cm³": 6.27}, "charge": "−1", "hydrogen_is": "a hydroxyl", "atoms_within_4_Å_of_the_defect_or_described_below,_by_their_numbers_in_this_cell,_xyz_in_Å": "H 168: 0.00 0.00 0.00; O 101: -0.03 0.11 0.98; O 116: 0.44 0.12 -1.66; O 142: -0.69 -2.18 -0.13; Ga 55: 0.86 -1.75 -1.46; In 36: -1.08 1.95 1.09; In 24: 2.21 0.38 1.36; Ga 45: -0.79 -2.11 1.79; O 106: 1.04 2.44 1.62; In 15: -1.12 1.33 -2.58; Zn 59: 2.34 0.72 -1.92; O 84: -0.95 2.84 -0.86; O 102: -2.94 0.76 0.84; Ga 42: 2.25 -2.26 1.20; O 159: -0.99 -0.89 3.21; O 157: 3.15 1.51 -0.33; O 73: 2.16 -2.95 -0.61; Ga 52: -3.68 -0.27 -0.48; O 87: -3.07 0.43 -2.15; O 104: -0.19 -2.66 -2.68; O 113: 0.85 -3.01 2.18; O 153: 2.67 -1.18 -2.45; In 9: -2.05 -2.84 -1.67", "about_this_form": ["In r²SCAN this form's highest filled level lies over the conduction edge or within 0.3 eV of it, so in a larger cell the band may take its electrons.", "Its H is bonded as at charge +1, and metals nearby trap the two further electrons. Except in Ga-rich films with no In, such forms nearly always lie over their site's form at +1 in HSE06, even with the Fermi level at the conduction edge.", "The film doesn't go back once this defect is undone, so its changes include a lasting rearrangement."], "atoms": [{"line": "O 1s of atom 101", "is": "a hydroxyl's O", "neighbours_(and_how_many_O_each_metal_has)": "In at 2.12 Å (6 O), In at 2.28 Å (5 O); H at 0.984 Å", "from_the_defect_Å": 0.98, "in_the_perfect_film": "Ga at 1.85 Å (4 O), Ga at 1.93 Å (5 O), In at 2.04 Å (6 O)", "moved_from_there_Å": 2.01, "initial-state_shift_in_r²SCAN_eV": -0.17, "of_which_the_change_from_the_perfect_film_eV": -0.2, "shift_with_the_hole_eV": {"r²SCAN": 0.21, "LAK": 0.3, "HSE06": 0.16}}, {"line": "In 3d of atom 24", "is": "a metal with a share of the trapped electrons", "neighbours": "O at 2.23, 2.25, 2.28, 2.28 and 2.39 Å; nearest metal Ga at 2.65 Å", "from_the_defect_Å": 2.62, "in_the_perfect_film": "O at 2.04, 2.14, 2.15, 2.18, 2.29 and 2.32 Å; nearest metal In at 2.91 Å", "moved_from_there_Å": 0.39, "s_electrons_gained_in_r²SCAN": 0.1, "initial-state_shift_in_r²SCAN_eV": 0.13, "of_which_the_change_from_the_perfect_film_eV": 0.33, "shift_with_the_hole_eV": {"r²SCAN": -0.42, "LAK": -0.42, "HSE06": -0.51}}, {"line": "Ga 2p of atom 42", "is": "a metal with a share of the trapped electrons", "neighbours": "O at 1.87, 1.87 and 1.93 Å; nearest metal In at 2.65 Å", "from_the_defect_Å": 3.41, "in_the_perfect_film": "O at 1.82, 1.83, 1.85 and 1.86 Å; nearest metal In at 2.86 Å", "moved_from_there_Å": 0.65, "s_electrons_gained_in_r²SCAN": 0.08, "initial-state_shift_in_r²SCAN_eV": -0.03, "of_which_the_change_from_the_perfect_film_eV": 0.23, "shift_with_the_hole_eV": {"r²SCAN": -0.7, "LAK": -0.74, "HSE06": -0.77}}], "other_atoms_within_4_Å": {"columns": "the atom (and its neighbours), its distance from the defect in Å, its initial-state shift in r²SCAN, and the change in that from the perfect film, in eV", "rows": ["O 116 (InGaZn) 1.72 0.06 0.32", "O 142 (InGa2) 2.30 -0.35 -0.01", "Ga 55 (5 O) 2.43 0.48 0.38", "In 36 (6 O, was 5 O) 2.48 -0.05 -0.50", "Ga 45 (4 O) 2.88 0.05 0.14", "O 106 (In4) 3.11 -0.66 -0.55", "In 15 (6 O) 3.11 0.17 0.23", "Zn 59 (4 O) 3.11 0.27 0.21", "O 84 (In4) 3.12 0.41 0.17", "O 102 (In2Ga) 3.15 -0.27 -0.30", "O 159 (In2Ga) 3.48 -0.61 -0.38", "O 157 (In3Zn) 3.51 -0.09 0.06", "O 73 (InGa2Zn, was InGaZn) 3.71 0.63 0.80", "Ga 52 (4 O) 3.72 -0.04 -0.10", "O 87 (In3Ga) 3.77 0.21 -0.04", "O 104 (InGa2) 3.78 0.31 0.11", "O 113 (InGa2) 3.81 -0.20 -0.05", "O 153 (In2GaZn) 3.81 0.11 0.27", "In 9 (5 O) 3.88 -0.09 0.04"]}, "initial-state_shifts_in_r²SCAN_of_the_cell's_97_O_other_than_a_hydroxyl's": {"mean_change_from_the_perfect_film_of_the_12_within_4_Å_eV": 0.04, "greatest_eV": {"here": 0.76, "at_the_same_sites_in_the_perfect_film": 0.77}, "number_over_+0.8_eV": {"here": 0, "at_the_same_sites_in_the_perfect_film": 0}}, "rough_addition_to_the_shifts_beside_the_defect_if_it_were_alone,_with_no_background_or_free_carriers,_as_a_point_charge_in_the_film's_calculated_static_permittivity_eV": -0.19, "mean_seconds_for_one_hole_on_16_vCPUs,_with_the_last_two_starting_from_r²SCAN's_orbitals": {"the start in PBEsol": 292, "r²SCAN": 484, "LAK": 659, "HSE06": 3346}, "run_times": ["r²SCAN ground state, with core levels and field gradients, in VASP, 2 runs (168 to 169 atoms): 885 to 889 s each on 16 vCPUs (AMD EPYC, Intel Xeon).", "single points with a core hole in r²SCAN, then LAK, then HSE06, in VASP, 3 runs (169 atoms): 4,146 to 5,833 s each on 16 vCPUs (AMD EPYC).", "LAK ground state, with core levels and field gradients, in VASP (169 atoms): 703 s on 16 vCPUs (Intel Xeon).", "HSE06 ground state, with core levels and field gradients, in VASP (169 atoms): 2,630 s on 16 vCPUs (Intel Xeon)."]}